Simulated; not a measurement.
{"formula": "Nb3Ge", "space_group": "Pm-3n", "property": "orbital make-up of the electronic states", "method": {"name": "r²SCAN, with Löwdin's projections of the states", "program": "our DFT code", "known_error": "In our tests on 61 crystals, our DFT code and VASP agreed within 0.05 eV on a centre and 1 point on a share nine times in ten, but another choice of orbitals often changes a share by 10 to 60% of itself, and typically moves a centre by 0.1 eV, or by 0.3 for an early metal's d and 0.7 for a metal's p."}, "notes": ["Our DFT code projects the states on free atoms' orbitals, made orthogonal by Löwdin's method, and our own script averages over energy, so counts and shares are approximate.", "A shell's centre is the mean energy of the middle 80% of its filled states, over all its element's atoms, and its marks are the means around their 10% and 90% points. Its count includes its share of the bonds, so a formally empty shell has one too.", "Energies are from the Fermi level, and states are counted down to −17 eV. A shell may have gaps between its marks, so its centre is a mean and needn't be a level. Weight in a distant band can pull a mark far out, and the centre too.", "Densities of states are of both spins, and are converged to about 5%, except beside narrow peaks and in dips. Those at the Fermi level are averaged over about 0.1 eV, so beside a steep edge they take in its tail.", "The rest of the states lies in shells that aren't named, such as most elements' outer s, or in no orbital, as between the atoms. Most metals' empty p shells aren't projected on, so their neighbours' counts and shares take in part of that weight.", "The remaining notes are on the crystal's structure and ground state.", "A real form can lie above another if it is made at high pressure or temperature. DFT can also misrank two forms, as r²SCAN puts rutile above anatase, and hcp Co above bcc."], "caution": "The crystal's structure or ground state is in some doubt; see the notes after the results.", "values": {"filled_shells": {"Nb 4d": {"electrons_per_atom": 4.3, "centre_eV": -1.9, "lower_mark_eV": -4.4, "upper_mark_eV": -0.3}, "Ge 4s": {"electrons_per_atom": 1.2, "centre_eV": -9.26, "lower_mark_eV": -9.7, "upper_mark_eV": -6.6}, "Ge 4p": {"electrons_per_atom": 2.9, "centre_eV": -3.33, "lower_mark_eV": -4.8, "upper_mark_eV": -1.0}}, "states_at_the_fermi_level_per_eV_per_atom": 1.34, "mean_states_per_eV_per_atom_in_ranges_from_the_fermi_level": {"−1.5 to 0 eV": 0.98, "−0.3 to 0 eV": 1.45, "0 to 0.3 eV": 0.87, "0 to 1.5 eV": 0.47}, "shares_at_the_fermi_level_percent": {"Nb 4d": 84, "Ge 4p": 6, "Ge 4s": 1, "the rest": 8}, "states_at_the_fermi_level_per_eV_per_atom_of_its_element": {"Nb 4d": 1.51, "Ge 4s": 0.042, "Ge 4p": 0.35}}, "structure": {"cell": {"a": 5.147}, "sites": [["Nb", "6c", 0.25, 0, 0.5], ["Ge", "2a", 0, 0, 0]], "relaxed_in": "r²SCAN", "starting_structure": "a calculated one from the Materials Project"}, "ground_state": {"method": "r²SCAN", "program": "our DFT code", "energy_above_hull_meV_per_atom": 50, "magnetic_order": "ferromagnetic", "kind_of_order_is_decided_in_this_method": false}, "notes_on_the_results": {"notes": ["Within 1.5 eV of the Fermi level the density of states, per eV and atom and averaged over about 0.1 eV, is highest (1.54) at −0.10 eV. It stays above half of that from −0.83 to +0.18 eV. Within 1.5 eV of the Fermi level it is lowest (0.22) at +0.45 eV.", "The remaining notes are on the crystal's structure and ground state.", "Another structure of this formula, one from the Materials Project in space group P4_2/n, lies 42 meV per atom below the crystal.", "The magnetic order is undecided, since the lowest states are too close to rank with confidence. DFT often gives a metal weak moments that the real one lacks, so this one's may not be real."]}, "run_times": {"this_property": ["Our DFT code, r²SCAN single point with density of states, 2 runs (8 atoms, 13×13×13 k-mesh for the density of states, spin-polarised): 10 s (7×7×7 k-mesh) and 38 s (11×11×11 k-mesh) on 16 vCPUs (AMD EPYC)."]}}